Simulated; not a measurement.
{"formula": "C20H16Cl2O4", "space_group": "P-1", "property": "electric field gradients and quadrupole couplings", "method": {"name": "r²SCAN+rVV10", "program": "dft", "known_error": "In our tests on 74 crystals, 83 quadrupole couplings of various elements lay typically 10% from the measured ones, and within 25% four times in five, though small ones can be far off."}, "notes": ["The gradients are for atoms at rest. Vzz is the tensor's principal value of largest size. A coupling is the size of eQVzz/h, for the isotope's tabulated quadrupole moment Q (Stone, IAEA, INDC(NDS)-0833, 2021). A site's number counts its element's sites in the structure's order.", "Our tests had no ²H. Where water or a CH₃, NH₃ or NH₄ group turns, a measured coupling is an average, and can be far smaller.", "The remaining notes are on the crystal's structure and ground state.", "In a crystal of molecules, the gap in r²SCAN+rVV10 was typically 35 to 45% narrower than by G₀W₀ in our tests."], "caution": "Some of these results are doubtful; see the notes after them.", "values": {"sites": {"C1": {"Vzz_1e21_V_per_m2": 3.98, "asymmetry": 0.27}, "C2": {"Vzz_1e21_V_per_m2": 2.7, "asymmetry": 0.7}, "C3": {"Vzz_1e21_V_per_m2": -3.39, "asymmetry": 0.83}, "C4": {"Vzz_1e21_V_per_m2": 2.46, "asymmetry": 0.27}, "C5": {"Vzz_1e21_V_per_m2": -3.7, "asymmetry": 0.76}, "C6": {"Vzz_1e21_V_per_m2": 2.91, "asymmetry": 0.14}, "C7": {"Vzz_1e21_V_per_m2": 2.18, "asymmetry": 0.19}, "C8": {"Vzz_1e21_V_per_m2": 4.63, "asymmetry": 0.17}, "C9": {"Vzz_1e21_V_per_m2": 2.62, "asymmetry": 0.1}, "C10": {"Vzz_1e21_V_per_m2": 2.66, "asymmetry": 0.44}, "H1": {"Vzz_1e21_V_per_m2": 2.79, "asymmetry": 0.03, "isotope": "2H", "quadrupole_coupling_size_MHz": 0.193, "highest_NQR_line_MHz": 0.146}, "H2": {"Vzz_1e21_V_per_m2": 2.83, "asymmetry": 0.07, "isotope": "2H", "quadrupole_coupling_size_MHz": 0.195, "highest_NQR_line_MHz": 0.15}, "H3": {"Vzz_1e21_V_per_m2": 2.87, "asymmetry": 0.07, "isotope": "2H", "quadrupole_coupling_size_MHz": 0.199, "highest_NQR_line_MHz": 0.152}, "H4": {"Vzz_1e21_V_per_m2": 2.59, "asymmetry": 0.1, "isotope": "2H", "quadrupole_coupling_size_MHz": 0.179, "highest_NQR_line_MHz": 0.138}, "H5": {"Vzz_1e21_V_per_m2": 2.88, "asymmetry": 0.06, "isotope": "2H", "quadrupole_coupling_size_MHz": 0.199, "highest_NQR_line_MHz": 0.152}, "H6": {"Vzz_1e21_V_per_m2": 2.65, "asymmetry": 0.08, "isotope": "2H", "quadrupole_coupling_size_MHz": 0.183, "highest_NQR_line_MHz": 0.141}, "H7": {"Vzz_1e21_V_per_m2": 2.83, "asymmetry": 0.08, "isotope": "2H", "quadrupole_coupling_size_MHz": 0.196, "highest_NQR_line_MHz": 0.15}, "H8": {"Vzz_1e21_V_per_m2": 2.91, "asymmetry": 0.06, "isotope": "2H", "quadrupole_coupling_size_MHz": 0.201, "highest_NQR_line_MHz": 0.154}, "O1": {"Vzz_1e21_V_per_m2": -14.9, "asymmetry": 0.06, "isotope": "17O", "quadrupole_coupling_size_MHz": 9.21, "highest_NQR_line_MHz": 2.76}, "O2": {"Vzz_1e21_V_per_m2": 15.2, "asymmetry": 0.34, "isotope": "17O", "quadrupole_coupling_size_MHz": 9.4, "highest_NQR_line_MHz": 2.76}, "Cl": {"Vzz_1e21_V_per_m2": 34.3, "asymmetry": 0.11, "Vzz_axis": "towards a neighbouring C", "isotope": "35Cl", "quadrupole_coupling_size_MHz": 67.7, "highest_NQR_line_MHz": 33.9}}}, "structure": {"cell": {"a": 3.836, "b": 8.464, "c": 13.466, "alpha": 78.95, "beta": 86.91, "gamma": 76.59}, "sites": [["C", "2i", 0.0284, 0.0072, 0.4463], ["C", "2i", 0.1516, 0.1288, 0.385], ["C", "2i", 0.2528, 0.2692, 0.4156], ["C", "2i", 0.273, 0.1955, 0.9263], ["C", "2i", 0.3186, 0.1364, 0.8361], ["C", "2i", 0.3255, 0.3527, 0.9253], ["C", "2i", 0.416, 0.2285, 0.7469], ["C", "2i", 0.4262, 0.5186, 0.3511], ["C", "2i", 0.421, 0.4482, 0.8367], ["C", "2i", 0.4685, 0.3861, 0.7471], ["H", "2i", 0.0361, 0.0879, 0.5882], ["H", "2i", 0.1785, 0.1273, 0.3047], ["H", "2i", 0.1968, 0.1211, 0.995], ["H", "2i", 0.1976, 0.5924, 0.3863], ["H", "2i", 0.2918, 0.4006, 0.9952], ["H", "2i", 0.3573, 0.5161, 0.5938], ["H", "2i", 0.4503, 0.1793, 0.6775], ["H", "2i", 0.4639, 0.5701, 0.837], ["O", "2i", 0.2664, 0.2953, 0.501], ["O", "2i", 0.3319, 0.3723, 0.3328], ["Cl", "2i", 0.2561, 0.939, 0.835]], "relaxed_in": "r²SCAN+rVV10", "starting_structure": "a measured one from the Crystallography Open Database"}, "ground_state": {"method": "r²SCAN+rVV10", "program": "dft", "energy_above_hull_meV_per_atom": 241, "magnetic_order": "none"}, "notes_on_the_results": {"notes": ["By Löwdin's projections, Cl's p orbital along the axis of Vzz holds 1.29 electrons, and the two across it 1.94 each on average. These counts move charge from anions to cations, so they compare only between sites with like neighbours, and to about 0.03 electron. In our tests such counts followed large changes of a gradient, but not always those of about 10%.", "Where the asymmetry is near 1, Vzz's sign and axis say little.", "The remaining notes are on the crystal's structure and ground state.", "Its volume ends 6% smaller than in the measured structure from which it began. The calculation leaves out thermal and zero-point expansion."]}, "run_times": {"this_property": ["r²SCAN+rVV10 single point with electric field gradients (42 atoms, 108 k-points): 15 s on 16 vCPUs (AMD EPYC).", "r²SCAN+rVV10 single point (42 atoms, 108 k-points): 24 s on 16 vCPUs (AMD EPYC).", "Together these used 10 vCPU-minutes."]}}